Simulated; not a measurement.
{"defect": "Hf in place of Si", "place": "2.6 Å into the amorphous SiO₂ from interface 2, monoclinic HfO₂(001) over amorphous SiO₂", "stack": "monoclinic HfO₂(001) on amorphous SiO₂", "series": ["Hf on the Si site of amorphous SiO₂ in a stack of monoclinic HfO₂(001) on amorphous SiO₂, by its depth at interface 2, monoclinic HfO₂(001) over amorphous SiO₂"], "model": "The clean cell has 267 atoms and is 11.5 × 11.6 Å in the plane. It repeats 13 Å of monoclinic HfO₂ and 14 Å of amorphous SiO₂, with no vacuum. The periodic stack has 13 Å of monoclinic HfO₂(001), at its own lattice, and 14 Å of amorphous SiO₂, with two abrupt interfaces and no hydrogen. The glass was melted and quenched between the crystal's faces, with springs to keep the crystal whole, on the learned potential NEP89, and then annealed on the learned potential PET-MAD, while a restraint kept the layers from polarising along the normal. This one was chosen from 8 that r²SCAN relaxed, by their energies, gaps, built-in fields and odd coordinations. r²SCAN aged it by keeping whichever of 377 local disturbances lowered it, and relaxed its atoms and its period. It is one model of many possible local structures.", "method": "Plane-wave PAW DFT in our DFT code, with waves that fade out about a cutoff of 510 eV and end at 561, the one k-point (¼, ¼, ¼) and 0.01 eV of Gaussian smearing. The meta-GGA r²SCAN and the screened hybrid HSE06 each relaxed all the atoms, at a fixed lattice. The learned potential PET-MAD, which knows no charge, relaxed 48 starts near this site and proposed 12 forms. Rough neutral single points, and then the relaxed states' orbitals, suggested which charges could be stable with the Fermi level between about -0.6 and 6.9 eV on HSE06's scale below. No charge past ±4 was tried, nor past ±2 in a cell that differs from the clean one only by an O atom or an added H. r²SCAN relaxed the likeliest forms, and some that were built by rule, with the charge +4, +3, +2, +1, 0 or −1. In each charge that it held, it also relaxed any new form among the lowest two that another learned potential found from those forms and 32 or more distortions. That search had two rounds, whose starts and forms are counted together, repeats included. The second had more and other distortions, and handed up to twice as many forms to r²SCAN. HSE06 relaxed the lowest of them and further starts, with the charge +2, +1, 0 or −1. Each charge's lowest state was then solved again, in every functional, with a free spin and a search for lower electronic states. A charge counts only if it stays at the defect. Its periodic images are removed by this study's own solution of Komsa and Pasquarello's model, with a Gaussian charge and a fitted dipole between layers of calculated permittivity, lined up at the far atoms. As a check, HSE06 relaxed each state again in a cell of twice the area, without that search. A layer's band edges are calculated apart, in the same functional on a k-mesh, and lined up by the potential at its inner atoms. They are the bulk material's, and lack a thin layer's confinement, though a monolayer's are those of the lone sheet. A crystal's have r²SCAN's shift from spin–orbit coupling, which nothing else has, and a glass's lie in the tails of its bands. No energy has vibrations or temperature.", "known_errors": "Against 10 measured levels of dangling bonds at Si and SiC under SiO₂, HSE06 was 0.58 eV off on average (28% of the gap). That failed our check, as it did no better between like cases than predicting no change. On Si its +1/0 levels were on average 0.31 eV too low (28%), and its 0/−1 levels 0.13 eV too high (12%). On SiC those of a C adatom over a second-layer C, which may not be the measured centre, were 2.01 eV too high (62%). Against 46 measured levels of main-group defects in bulk crystals, placed in the middle of such stacks' channels, HSE06 gave a value for 43, and was 0.13 eV off on average (7% of the gap). That missed our marks, but beat predicting no change between like cases. Against 24 measured levels of transition metals placed likewise, HSE06 was 0.18 eV off on average (13% of the gap). That passed our check. Against 9 measured levels in insulators, which are less surely assigned, HSE06 gave a value for 7, and was 0.54 eV off on average (8% of the insulator's calculated gap), mostly too low. That missed our marks, but beat predicting no change between like cases. Against 36 measured valence offsets at insulators, HSE06 was 0.73 eV off on average (36% of their size), mostly too low. That missed our marks, but beat predicting no change between like cases. HSE06's isotropic hyperfine couplings were a median of 22% from 9 measured ones. That missed our marks, but beat predicting no change between like cases. This stack's HSE06 barrier for holes from monoclinic HfO₂ into amorphous SiO₂, as a mean over its interfaces, is 0.44 eV (43%) under the median of 2 laboratories' measurements. A 4×4 k-mesh moved r²SCAN's formation energies of seven defects by up to 0.03 eV (about 1%) in a stack on Si that is 12 Å wide, and a Si vacancy's by 0.18 eV (about 5%) in one of 11 Å. The search for forms had one round unless the method says two, and it can miss a lower one, above all in a glass. After one round, a harder search put some charge over 0.1 eV lower in r²SCAN in 18 of 70 random defects, by 0.55 eV on average (19% of those formation energies) and up to 1.3. After two, a third round did so in 8 of 50 others, by 0.47 eV on average (23% of those formation energies) and up to 1.0. A state with fewer than two unpaired electrons had our DFT code's light search for lower electronic states, and its standard one lowered none of 180 such states. In 139 defects, VASP's r²SCAN levels on the same structures differed by 0.02 eV on average (0.8% of the first layer's HSE06 gap).", "notes": ["In HSE06 these atoms have left their sites in the clean stack, by up to 2.1 Å: in charge +2, Hf268. The energies and levels of such a charge include that rearrangement.", "In HSE06's charge +2 the stack's own anions have bonded to each other (O150–O208), which takes two holes. A level that makes such a bond may be the stack's own, and the search reaches it beside only some defects.", "The defect may have further levels in its own layer's wider gap, since a charge whose orbital lies in the bands of monoclinic HfO₂ can't be kept on it here.", "In charge +2 it lies 1.1 Å into the amorphous SiO₂ from interface 2, monoclinic HfO₂(001) over amorphous SiO₂."], "conventions": "Edges, levels and orbitals count from each functional's own valence edge of monoclinic HfO₂, where that layer comes nearest to the defect. A formation energy has the Fermi level there, and exchanges atoms with hcp Hf and Si. A solid element has its r²SCAN structure, a dense k-mesh, and no spin unless it's Cr, Mn, Fe, Co or Ni. A hybrid's energy for a metal is a doubtful zero, as the program often warned there of an unstable state, and its search lowered Co and Ni by 0.1 to 0.3 eV an atom. Atoms keep their numbers in the clean stack. The near atoms' places count from the defect's centre, with z across the layers. Each is at its periodic image nearest that, so a bond may cross the cell's edge. An IAO charge is an atom's charge in our DFT code's intrinsic atomic orbitals. A distortion includes any shift of whole layers against each other, which so small a cell can exaggerate.", "the_site_in_the_clean_stack_in_HSE06": {"atoms": [{"atom": "Si182", "bonds_angstrom": ["O 1.597", "O 1.608", "O 1.622", "O 1.634"], "bond_angles_degrees": [106.9, 107.1, 107.3, 107.5, 109.3, 118.3], "iao_charge": 1.84}]}, "band_edges_eV": {"HSE06": {"monoclinic HfO₂": {"valence": 0.0, "conduction": 5.68}, "amorphous SiO₂": {"valence": -0.61, "conduction": 6.86}}, "HISS": {"monoclinic HfO₂": {"valence": 0.0, "conduction": 6.51}, "amorphous SiO₂": {"valence": -0.67, "conduction": 7.87}}, "TASK": {"monoclinic HfO₂": {"valence": 0.0, "conduction": 5.51}, "amorphous SiO₂": {"valence": -0.54, "conduction": 7.96}}, "r²SCAN": {"monoclinic HfO₂": {"valence": 0.0, "conduction": 4.58}, "amorphous SiO₂": {"valence": -0.5, "conduction": 5.86}}, "G₀W₀ from HSE06, in the bulk crystal, on HSE06's scale, with no like correction to the defect's levels": {"known_error": "G₀W₀'s edges aren't shown to be better than the hybrids'. It has no vertex terms or vibrations, its gap of Si is 1.41 eV, or 26% over the 1.12 measured at room temperature, and a start from r²SCAN made seven crystals' gaps 6 to 15% narrower.", "monoclinic HfO₂": {"valence": -0.84, "conduction": 5.76}}}, "lowest held charges as the Fermi level rises through the gap of monoclinic HfO₂": {"HSE06": ["+2", "0"], "HISS": ["+2", "0"], "TASK": ["+2", "0"], "r²SCAN": ["+2", "0"]}, "charge_transition_levels": [{"charges": "+2/0", "eV": {"HSE06": 1.42, "HISS": 1.99, "TASK": 0.53, "r²SCAN": 0.66}, "against monoclinic HfO₂": {"in the gap": ["HSE06", "HISS", "TASK", "r²SCAN"]}, "in_HSE06": {"both_charges_can_be_the_lowest": true, "mass_weighted_distortion_angstrom_root_u": 29.1, "note": "The two charges differ in their bonds, so the distortion and any relaxation energy include that rebonding, which may have a barrier.", "from the edges of monoclinic HfO₂, eV": {"over_valence": 1.42, "under_conduction": 4.26}, "from the edges of amorphous SiO₂, eV": {"over_valence": 2.03, "under_conduction": 5.44}, "eV in a cell of twice the area": 1.47}}], "charge_states": [{"charge": "+2", "formation_energy_eV": {"HSE06": -3.51, "HISS": -4.63, "r²SCAN": -2.08}, "in_HSE06": {"net_spin_moment_mu_B": 0, "atoms": [{"atom": "Hf268", "bonds_angstrom": {"O148": 1.956, "O131": 2.034, "O230": 2.062, "O203": 2.183, "O143": 2.184, "O208": 2.34}, "iao_charge": 1.67}], "new_bonds_angstrom": {"Hf2–O230": 2.29, "O131–Hf268": 2.03, "O143–Hf268": 2.18, "O148–Hf268": 1.96, "O150–O208": 1.45, "O203–Hf268": 2.18, "O208–Hf268": 2.34, "O230–Hf268": 2.06}, "largest_move_of_a_host_atom_angstrom": {"within 5 Å": 0.84, "beyond": 0.48}, "localised_orbitals": [{"eV": 4.65, "spin": "both", "filling": 0.0, "share_on_the_near_atoms": 0.92, "largest_shares": {"Hf268": 0.29, "O150": 0.21, "O208": 0.19, "O132": 0.06}}], "included_correction_for_periodic_images_eV": 0.4, "near_atoms_angstrom": {"O208": [-0.79, -1.1, -0.6], "O150": [0.5, -0.88, -1.24], "O148": [-0.77, 1.43, 0.84], "Hf268": [-1.35, -0.31, 1.53], "O230": [0.64, -0.74, 1.88], "Si156": [-2.13, -1.05, -1.67], "Si172": [2.26, -0.46, 1.89], "Si173": [-0.19, 2.83, 1.42], "O222": [-1.82, 0.12, -2.69], "Si154": [0.81, -1.91, -2.59], "O229": [3.21, -1.19, 0.79], "O139": [2.73, 1.05, 2.07], "O143": [-1.28, -2.08, 2.8], "O258": [0.6, 2.35, 2.83], "O131": [-1.85, 0.54, 3.31], "O203": [-3.52, -0.38, 1.71], "O236": [0.29, -3.37, -2.13], "O198": [-2.2, -2.58, -2.14]}}, "change of HSE06's formation energy in a cell of twice the area, eV": -0.05, "higher_forms_without_the_electronic_search": {"r²SCAN": [{"eV_higher": 0.32, "net_spin_moment_mu_B": 0, "new_bonds_angstrom": {"Hf2–O96": 2.7, "O131–Hf268": 2.19, "O134–Hf268": 2.79, "O143–Hf268": 2.01, "O148–Hf268": 1.94, "O150–O230": 1.47, "O203–Hf268": 2.2, "O208–Hf268": 1.92, "O230–Hf268": 2.61}, "broken_bonds_angstrom": {"Hf8–O143": 3.24}}]}}, {"charge": "0", "formation_energy_eV": {"HSE06": -0.66, "HISS": -0.64, "r²SCAN": -0.76}, "in_HSE06": {"net_spin_moment_mu_B": 0, "atoms": [{"atom": "Hf268", "bonds_angstrom": {"O208": 1.882, "O148": 1.92, "O150": 1.948, "O230": 1.983}, "bond_angles_degrees": [100.0, 100.8, 106.2, 111.0, 111.3, 125.0], "iao_charge": 1.68}], "new_bonds_angstrom": {"Hf2–O230": 2.49, "O148–Hf268": 1.92, "O150–Hf268": 1.95, "O208–Hf268": 1.88, "O230–Hf268": 1.98}, "largest_move_of_a_host_atom_angstrom": {"within 5 Å": 0.48, "beyond": 0.3}, "included_correction_for_periodic_images_eV": 0.0, "near_atoms_angstrom": {"Hf268": [0.0, 0.0, 0.0], "O208": [-1.55, -1.05, -0.18], "O148": [-0.45, 1.84, 0.31], "O150": [1.03, -0.66, -1.51], "O230": [0.71, -0.69, 1.72], "O222": [-1.77, 0.09, -2.49], "Si156": [-2.41, -1.07, -1.55], "Si172": [2.31, -0.43, 1.98], "Si173": [-0.16, 3.06, 1.33], "Si154": [0.95, -1.8, -2.65], "O229": [3.2, -1.14, 0.84], "O139": [2.69, 1.1, 2.07], "O258": [0.55, 2.42, 2.72], "O236": [0.31, -3.19, -2.02], "O131": [-1.85, 0.49, 3.3], "O143": [-1.29, -2.37, 2.89], "O198": [-2.22, -2.55, -2.18]}}, "change of HSE06's formation energy in a cell of twice the area, eV": 0.04, "higher_forms_without_the_electronic_search": {"r²SCAN": [{"eV_higher": 0.58, "net_spin_moment_mu_B": 0, "new_bonds_angstrom": {"Hf2–O230": 2.21, "O131–Hf268": 2.18, "O143–Hf268": 2.3, "O148–Hf268": 1.96, "O203–Hf268": 2.21, "O208–Hf268": 1.9, "O230–Hf268": 2.04}}]}}], "to_add_to_HSE06's_formation_energies_eV": {"with Hf from monoclinic HfO₂ that is in equilibrium with the element O": 10.91, "with Si from amorphous SiO₂ that is in equilibrium with the element O": -8.58}, "charges_tried_and_not_held": {"HSE06": {"+1": "the charge or a change of bonds went elsewhere in the stack", "−1": "an electron lay in the stack's own empty states, wholly or in part"}, "r²SCAN": {"+4": "the charge or a change of bonds went elsewhere in the stack", "+3": "a hole lay in the stack's own filled states, wholly or in part", "+1": "a hole lay in the stack's own filled states, wholly or in part", "−1": "an electron lay in the stack's own empty states, wholly or in part"}}, "agreement_of_the_functionals": {"formation_energies_of_one_sign": "2 of 2"}, "run_times": ["r²SCAN relaxation in our DFT code, 13 runs (267 atoms): 128 to 1,411 s each on 16 vCPUs (AMD EPYC, AMD EPYC 9755, Intel Xeon).", "search of the defect's forms with the learned potential PET-MAD, 2 runs (267 atoms): 262 to 407 s each on 16 vCPUs (AMD EPYC).", "r²SCAN single point with a search for lower states in our DFT code, 2 runs (267 atoms): 174 to 413 s each on 32 vCPUs (AMD EPYC, AMD EPYC 9755).", "r²SCAN rough single points on the proposed forms in our DFT code, 4 runs (267 atoms): 100 to 264 s each on 16 vCPUs (AMD EPYC, Intel Xeon, Intel Xeon 6975P-C).", "relaxations with a learned potential, and not DFT, 3 runs (267 atoms): 7 to 16 s each on one shared H100.", "r²SCAN single point with a search for lower states in our DFT code (267 atoms): 28 s on one H100.", "HSE06 relaxation in our DFT code (267 atoms): 445 s on 32 vCPUs (AMD EPYC).", "HSE06 single point with a search for lower states in our DFT code (267 atoms): 61 s on one H200.", "HSE06 relaxation in our DFT code, 8 runs (267 to 534 atoms): 20 to 143 s each on one H100.", "HSE06 single point with a search for lower states in our DFT code, 2 runs (267 atoms): 65 to 73 s each on one H100.", "HISS single point with a search for lower states in our DFT code, 2 runs (267 atoms): 82 to 113 s each on one H100.", "HISS single point with a search for lower states in our DFT code (267 atoms): 89 s on one H200.", "TASK single point with a search for lower states in our DFT code, 2 runs (267 atoms): 19 to 21 s each on one H100.", "TASK single point with a search for lower states in our DFT code (267 atoms): 20 s on one H200.", "r²SCAN relaxation in our DFT code (267 atoms): 22 s on one H100."]}